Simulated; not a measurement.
{"formula": "NaSi3BO8", "space_group": "P-1", "property": "the elastic constants, and the bulk, shear and Young's moduli", "method": {"name": "small strains, starting from the crystal as relaxed in RPBE", "program": "our DFT code", "run_in": "RPBE", "as_run": ["Our DFT code strained the relaxed crystal, in RPBE."], "by_quantity": ["bulk modulus: RPBE, Hill's mean"], "in_general": "The cell is strained slightly along each independent direction, its atoms are relaxed, and the elastic constants are read from the stresses, in the ground state's own method and magnetic order. The moduli are Hill's means for a dense polycrystal at 0 K. They say how a perfect crystal gives at first, and nothing of when it yields or breaks. Our DFT code, VASP or ABINIT gives the forces and stresses, and our own scripts fit the constants to them. Outside our DFT code they also relax the atoms, and they correct VASP's stress for its cutoff."}, "notes": ["Our DFT code strained the relaxed crystal, in RPBE."], "values": {"bulk_modulus_in_GPa": 64, "shear_modulus_in_GPa": 45, "Young's_modulus_in_GPa": 109}, "structure": {"cell": {"a": 6.95, "b": 7.392, "c": 7.62, "alpha": 114.46, "beta": 101.19, "gamma": 106.46}, "sites": [["Na", "2i", 0.1327, 0.2637, 0.2535], ["Si", "2i", 0.2104, 0.8188, 0.1996], ["Si", "2i", 0.3265, 0.8142, 0.604], ["Si", "2i", 0.3575, 0.5634, 0.8301], ["B", "2i", 0.2245, 0.182, 0.8482], ["O", "2i", 0.0065, 0.146, 0.8674], ["O", "2i", 0.2166, 0.7135, 0.3528], ["O", "2i", 0.2153, 0.957, 0.7356], ["O", "2i", 0.2353, 0.6625, 0.987], ["O", "2i", 0.2746, 0.3018, 0.7393], ["O", "2i", 0.2797, 0.5914, 0.624], ["O", "2i", 0.3816, 0.3015, 0.065], ["O", "2i", 0.4117, 0.0608, 0.3228]], "relaxed_in": "RPBE", "starting_structure": "a measured one from the Crystallography Open Database"}, "notes_on_the_results": {"notes": ["Elastic constants in GPa (atoms relaxed under strains of about 1%, x along a and y in the plane of a and b): C₁₁ = 204, C₁₂ = 11.5, C₁₃ = 41.3, C₂₂ = 151, C₂₃ = 35.1, C₃₃ = 100, C₄₄ = 54.5, C₅₅ = 37.0, C₆₆ = 33.1, C₁₄ = −0.2, C₁₅ = 13.8, C₁₆ = 2.5, C₂₄ = −33.8, C₂₅ = 4.5, C₂₆ = −14.3, C₃₄ = −22.8, C₃₅ = 2.2, C₃₆ = 5.5, C₄₅ = 0.1, C₄₆ = 4.2, C₅₆ = 0.5.", "A polycrystal, by Hill's mean: bulk modulus 63.6 GPa, shear modulus 44.7 GPa, Young's modulus 109 GPa, Poisson's ratio 0.22."]}, "run_times": {"this_calculation": ["Our DFT code, RPBE relaxation in a fixed cell for the elastic constants, 13 runs (26 atoms, 64 k-points): from 12 s to 78 s (both of those: 6 steps) on 16 vCPUs, summing to 6.3 min."]}}